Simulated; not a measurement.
{"formula": "VCoGa5", "space_group": "P4/mmm", "property": "altermagnetism and spin splitting", "method": {"name": "r²SCAN", "program": "dft", "known_error": "Its classing of a given order agreed with a second analysis for all 137 antiferromagnets in our tests, so it is as sure as the calculated order and structure."}, "notes": ["The remaining notes are on the crystal's structure and ground state.", "r²SCAN puts the magnetic metals Cr, Fe and Co too low in energy beside many of their compounds, so one that has been made can seem unstable, most of all where that element is among its competing phases.", "r²SCAN can give a metal moments that are too large, or that the real one lacks, and can choose the wrong order."], "structure": {"cell": {"a": 4.062, "c": 6.241}, "sites": [["V", "1a", 0, 0, 0], ["Co", "1b", 0, 0, 0.5], ["Ga", "1c", 0.5, 0.5, 0], ["Ga", "4i", 0, 0.5, 0.2928]], "relaxed_in": "r²SCAN", "starting_structure": "a calculated one from the Alexandria database"}, "values": {"is_altermagnet": false, "largest_spin_moment_within_a_sphere_μB": 1.85}, "ground_state": {"method": "r²SCAN", "program": "dft", "energy_above_hull_meV_per_atom": 77, "magnetic_order": "antiferromagnetic"}, "notes_on_the_results": {"notes": ["In the calculated order, spins are parallel out to 5.74 Å, and opposed in all of the V–V pairs at 6.24 Å and in all at 7.45 Å. The real crystal's pattern can be another.", "It isn't an altermagnet, since a translation takes one spin's atoms to the other's, which makes the two spins' bands the same at every k-point. None of the orders that were searched is one."]}}